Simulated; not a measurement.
{"formula": "Y2(SO4)3", "space_group": "R-3c", "property": "elastic stiffness", "method": {"name": "r²SCAN, from the stresses under strains of about 1% with the atoms relaxed, at 0 K", "program": "dft", "known_error": "In our tests of r²SCAN on semiconductors and insulators without moments, the bulk modulus was typically 6% from the measured one (167 crystals), and the shear modulus 4%, mostly too high (57)."}, "notes": ["The constants are the independent ones, in Voigt's notation, with x along a and y in the plane of a and b.", "The first three moduli are a polycrystal's, as Hill's means of Reuss's and Voigt's bounds, and they give the sound speeds and the Debye temperature. The hydrostatic bulk modulus is a single crystal's, in the limit of zero pressure. The minimum conductivity is Cahill's estimate of what vibrations alone would carry in the same solid fully disordered, at high temperature, and isn't the crystal's.", "An elastically stable crystal can still have unstable vibrations.", "The remaining notes are on the crystal's structure and ground state.", "The gap in r²SCAN is typically 20 to 30% too narrow, by our tests."], "caution": "Some of these results are doubtful; see the notes after them.", "values": {"bulk_modulus_GPa": 49.0, "shear_modulus_GPa": 18.5, "young_modulus_GPa": 49.4, "poisson_ratio": 0.33, "elastically_stable": true, "elastic_constants_GPa": {"C11": 103, "C12": 60.7, "C13": 43.6, "C33": 38.7, "C44": 27.5, "C14": -6.6}, "density_g_per_cm3": 2.66, "hydrostatic_bulk_modulus_GPa": 38.0, "bulk_modulus_bounds_GPa": [38.0, 60.0], "shear_modulus_bounds_GPa": [15.4, 21.6], "universal_anisotropy_index": 2.6, "bulk_over_shear_modulus": 2.65, "young_moduli_along_x_y_z_GPa": [48.8, 48.8, 15.4], "linear_compressibilities_along_x_y_z_per_TPa": [-1.94, -1.94, 30.2], "longitudinal_sound_speed_km_per_s": 5.27, "transverse_sound_speed_km_per_s": 2.64, "mean_sound_speed_km_per_s": 2.96, "debye_temperature_K": 342, "minimum_lattice_thermal_conductivity_W_per_m_K": 0.88}, "measured": ["Measured on Y2(SO4)3 (phase not stated): density 2.61 g/cm³.", "Measured on Y2(SO4)3 (phase not stated): density 2.606 g/cm³."], "structure": {"cell": {"a": 9.215, "c": 23.733}, "sites": [["Y", "12c", 0, 0, 0.1433], ["S", "18e", 0.2844, 0, 0.25], ["O", "36f", 0.0278, 0.207, 0.2], ["O", "36f", 0.0308, 0.2158, 0.908]], "relaxed_in": "r²SCAN", "starting_structure": "a calculated one from the Materials Cloud three-dimensional crystals database, as copied in the data set Massive Atomic Diversity"}, "ground_state": {"method": "r²SCAN", "program": "dft", "energy_above_hull_meV_per_atom": 0, "magnetic_order": "none"}, "notes_on_the_results": {"notes": ["The crystal is so anisotropic that its polycrystal's moduli are only a rough guide."]}, "run_times": {"this_property": ["r²SCAN relaxation in a fixed cell for the elastic constants, 5 runs (34 atoms, 50 k-points): from 10 s (2 steps) to 58 s (10 steps) on 16 vCPUs (AMD EPYC), summing to 2.9 min."]}}